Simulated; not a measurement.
{"formula": "CuRhS2", "space_group": "P2_1/m", "property": "band gap", "method": {"name": "HSE06, without phonons or spin–orbit coupling, but for the values that name the coupling", "program": "dft", "known_error": "In our tests on 13 compounds of Ru, Rh or Os without moments, to which it gave under 2.3 eV, HSE06's gap was always wider than the measured one, by 0.35 eV on average."}, "notes": ["HSE06's band edges were sought on its k-mesh, at points where the ground state's bands lie at or near their edges, and where its own levels pointed to a narrower gap. So a place that symmetry doesn't fix is usually taken from those bands, and is only rough.", "Coordinates of k are in the reciprocal axes of the conventional cell."], "values": {"band_gap_eV": 1.61, "gap_type": "indirect", "valence_top_at": "near k = (0.35, 0, −0.5)", "conduction_bottom_at": "near k = (0.29, 0.3, −0.4)", "least_direct_gap_eV": 2.02, "least_direct_gap_at": "near k = (0.26, 0.28, −0.39)", "band_gap_with_spin_orbit_eV": 1.6}, "structure": {"cell": {"a": 6.137, "b": 3.543, "c": 6.939, "beta": 107.12}, "sites": [["Cu", "2e", 0.1854, 0.25, 0.003], ["Rh", "2e", 0.7501, 0.25, 0.4913], ["S", "2e", 0.1352, 0.25, 0.684], ["S", "2e", 0.3475, 0.25, 0.3221]], "relaxed_in": "r²SCAN", "starting_structure": "a calculated one from the Alexandria database"}, "ground_state": {"method": "r²SCAN", "program": "dft", "energy_above_hull_meV_per_atom": 44, "band_gap_eV": 0.85, "magnetic_order": "none"}, "notes_on_the_results": {"notes": ["The gap with spin–orbit coupling is HSE06's, less the 0.01 eV that the coupling takes from the gap in r²SCAN on this structure."]}, "run_times": {"this_property": ["HSE06 single point with band energies (8 atoms, 120 k-points, bands at 11 k-points): 26 s on 16 vCPUs (AMD EPYC).", "r²SCAN+SOC single point with band energies (8 atoms, 100 k-points, with a search for the band edges over many further k-points): 19 s on 16 vCPUs (AMD EPYC).", "Together these used 12 vCPU-minutes.", "Of these, the runs added for a study of the band edges with spin–orbit coupling (methods run: r²SCAN+SOC) used 5.1 vCPU-minutes.", "A calculation may also rest on runs that weren't added for it."]}}